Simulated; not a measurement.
{"formula": "BaCaZn", "space_group": "I4mm", "property": "electric field gradients and quadrupole couplings", "method": {"name": "r²SCAN", "program": "dft", "known_error": "These runs use the DFT code's usual PAW data, as the ground state did."}, "notes": ["The gradients are for atoms at rest. Vzz is the tensor's principal value of largest size. A coupling is the size of eQVzz/h, for the isotope's tabulated quadrupole moment Q (Stone, IAEA, INDC(NDS)-0833, 2021).", "The gradients are those of the magnetic state, whose order, uneven filling of the orbitals or slight distortion can give a site a gradient or an asymmetry that the structure's symmetry forbids. Where it makes a site's atoms differ, the largest is given. An NQR line leaves out the hyperfine field of that order, which would split it."], "caution": "Some of these results are doubtful; see the notes after them.", "values": {"sites": {"Ba": {"Vzz_1e21_V_per_m2": -6.33, "asymmetry": 0.0, "isotope": "137Ba", "quadrupole_coupling_size_MHz": 36.1, "highest_NQR_line_MHz": 18.1}, "Ca": {"Vzz_1e21_V_per_m2": 1.39, "asymmetry": 0.0, "isotope": "43Ca", "quadrupole_coupling_size_MHz": 1.37, "highest_NQR_line_MHz": 0.294}, "Zn": {"Vzz_1e21_V_per_m2": 1.0, "asymmetry": 0.0, "Vzz_axis": "along c", "isotope": "67Zn", "quadrupole_coupling_size_MHz": 2.95, "highest_NQR_line_MHz": 0.884}}}, "structure": {"cell": {"a": 3.923, "c": 14.239}, "sites": [["Ba", "2a", 0, 0, 0], ["Ca", "2a", 0, 0, 0.2587], ["Zn", "2a", 0, 0, 0.6493]], "relaxed_in": "r²SCAN", "starting_structure": "a calculated one from the Open Quantum Materials Database"}, "ground_state": {"method": "r²SCAN", "program": "dft", "energy_above_hull_meV_per_atom": null, "magnetic_order": "ferromagnetic", "kind_of_order_is_decided_in_this_method": false}, "notes_on_the_results": {"notes": ["At Ba and Ca, a coarser mesh of k-points may change the gradient by up to a quarter, or by 0.04 × 10²¹ V/m² where it is small.", "The remaining notes are on the crystal's structure and ground state.", "The magnetic order is undecided, since no order with opposed spins was tried. DFT often gives a metal weak moments that the real one lacks, so this one's may not be real.", "We don't give the energy above the hull, which is in doubt."]}, "run_times": {"this_property": ["r²SCAN single point with electric field gradients (3 atoms, 9,216 k-points, spin-polarised): 7.9 min on 4 vCPUs (Intel Xeon).", "r²SCAN single point with electric field gradients on a coarser k-mesh as a check (3 atoms, 3,888 k-points, spin-polarised): 5.5 min on 4 vCPUs (Intel Xeon).", "Together these used 54 vCPU-minutes."]}}